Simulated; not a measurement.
{"formula": "HgWO4", "space_group": "C2/c", "property": "refractive index and optical absorption", "method": {"name": "r²SCAN by independent particles, moved to HSE06's gap, without excitons, local fields, phonons or spin–orbit coupling", "program": "dft", "known_error": "In our tests on 54 crystals with direct gaps over 1.2 eV, it missed the refractive index measured below the gap by 3% on average, while Abbe numbers were about a quarter too high, and absorption near the edge was often only half the measured."}, "notes": ["If p, d or f levels of Hg and W form a band edge, spin–orbit coupling mixes them, which can brighten a weak or forbidden transition, though not one that parity forbids, and can shrink the spread between polarisations.", "The onsets share the error of HSE06's gap. In our tests on 25 oxides of early transition metals to which it gave 2 to 4 eV, HSE06 missed the measured gap, mostly an edge of absorption, by 0.4 eV on average, and was usually too wide.", "Coordinates of k are in the reciprocal axes of the conventional cell.", "The remaining notes are on the crystal's structure and ground state.", "The gap in r²SCAN is typically 20 to 30% too narrow, by our tests."], "caution": "Some of these results are doubtful; see the notes after them.", "values": {"refractive_index_at_long_wavelengths": 2.17, "electronic_permittivity": 4.72, "refractive_index_at_589_nm": 2.24, "refractive_index_at_589_nm_by_polarisation": {"along b": 2.14, "along c": 2.15, "perpendicular to the bc plane": 2.41}, "birefringence_at_long_wavelengths": 0.235, "birefringence_at_589_nm": 0.265, "abbe_number": 25, "onset_of_direct_absorption_at_1_per_μm_eV": 4.14, "onset_above_band_gap_eV": 0.4, "onset_of_direct_absorption_at_10_per_μm_eV": 4.69, "direct_absorption_at_589_nm_per_μm": 0, "efficiency_of_an_ideal_solar_cell_0.5_μm_thick_by_direct_absorption_percent": 0.0}, "structure": {"cell": {"a": 11.376, "b": 6.074, "c": 5.146, "beta": 112.59}, "sites": [["Hg", "4c", 0.25, 0.25, 0], ["W", "4e", 0, 0.1879, 0.25], ["O", "8f", 0.0962, 0.0918, 0.0301], ["O", "8f", 0.1152, 0.3649, 0.4734]], "relaxed_in": "r²SCAN", "starting_structure": "a measured one from the Crystallography Open Database"}, "ground_state": {"method": "r²SCAN", "program": "dft", "energy_above_hull_meV_per_atom": 0, "magnetic_order": "none"}, "notes_on_the_results": {"notes": ["Every transition is moved up by 1.05 eV, which makes the least direct gap 4.08 eV, as in HSE06. The band gap in HSE06 is 3.74 eV, and without phonons nothing is absorbed between the two.", "The transition across r²SCAN's least direct gap, at a point near k = (0.4, 0, −0.36), is weak: its Kane energy 2|p|²/m is 0.27 eV, as a mean over polarisations. The first transition at that point whose mean Kane energy is 1 eV or more lies 1.23 eV higher.", "Some polarisation reaches 1 per μm at 4.09 eV, and at 4.25 eV all of them do, a spread of 0.16 eV. The first polarisation lies nearly perpendicular to the bc plane and the last at 13° from c, 84° apart.", "Up to 11 eV, the mean ε₂, smoothed, has peaks of 6.8 at 5.9 eV and 4.5 at 9.8 eV.", "Spin–orbit coupling, which is left out, narrows the least direct gap by 0.06 eV, and may move the onsets by as much."]}, "run_times": {"this_property": ["HSE06 single point with band energies (12 atoms, 60 k-points, bands at 8 k-points): 18 s on 16 vCPUs (AMD EPYC).", "r²SCAN single point with independent-particle optics, 2 runs (12 atoms, 120 k-points): 17 s (1 k-point for the optics, 30 empty bands) and 3.0 min (46 empty bands) on 4 vCPUs (AMD EPYC).", "Together these used 18 vCPU-minutes."]}}